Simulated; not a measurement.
{"formula": "La6Ga2C", "space_group": "P2_1/c", "property": "electric field gradients and quadrupole couplings", "method": {"name": "r²SCAN", "program": "dft", "known_error": "In our tests on 74 crystals, 83 quadrupole couplings of various elements lay typically 10% from the measured ones, and within 25% four times in five, though small ones can be far off."}, "notes": ["The gradients are for atoms at rest. Vzz is the tensor's principal value of largest size. A coupling is the size of eQVzz/h, for the isotope's tabulated quadrupole moment Q (Stone, IAEA, INDC(NDS)-0833, 2021). A site's number counts its element's sites in the structure's order.", "At La1, La2, La3 and C, a coarser mesh of k-points may change the gradient by up to a quarter, or by 0.04 × 10²¹ V/m² where it is small."], "caution": "Some of these results are doubtful; see the notes after them.", "values": {"sites": {"La1": {"Vzz_1e21_V_per_m2": -19.4, "asymmetry": 0.59, "isotope": "139La", "quadrupole_coupling_size_MHz": 96.8, "highest_NQR_line_MHz": 20.0}, "La2": {"Vzz_1e21_V_per_m2": 18.4, "asymmetry": 0.37, "isotope": "139La", "quadrupole_coupling_size_MHz": 91.5, "highest_NQR_line_MHz": 19.3}, "La3": {"Vzz_1e21_V_per_m2": -16.1, "asymmetry": 0.58, "isotope": "139La", "quadrupole_coupling_size_MHz": 80.2, "highest_NQR_line_MHz": 16.6}, "Ga": {"Vzz_1e21_V_per_m2": -4.85, "asymmetry": 0.47, "Vzz_axis": "at 43° to its shortest bond (to La)", "isotope": "69Ga", "quadrupole_coupling_size_MHz": 20.0, "highest_NQR_line_MHz": 10.4}, "C": {"Vzz_1e21_V_per_m2": 0.27, "asymmetry": 0.97}}}, "structure": {"cell": {"a": 7.053, "b": 9.336, "c": 9.673, "beta": 122.58}, "sites": [["La", "4e", 0.179, 0.0432, 0.313], ["La", "4e", 0.1727, 0.7457, 0.0607], ["La", "4e", 0.3613, 0.1161, 0.0373], ["Ga", "4e", 0.3014, 0.1073, 0.6897], ["C", "2a", 0, 0, 0]], "relaxed_in": "r²SCAN", "starting_structure": "a calculated one from the Alexandria database"}, "ground_state": {"method": "r²SCAN", "program": "dft", "energy_above_hull_meV_per_atom": 16, "magnetic_order": "none", "kind_of_order_is_decided_in_this_method": false}, "notes_on_the_results": {"notes": ["By Löwdin's projections, Ga's p orbital along the axis of Vzz holds 0.81 electrons, and the two across it 0.81 each on average. These counts move charge from anions to cations, so they compare only between sites with like neighbours, and to about 0.03 electron. In our tests an imbalance of under 0.2 electron followed the gradient poorly.", "Where the asymmetry is near 1, Vzz's sign and axis say little.", "The remaining notes are on the crystal's structure and ground state.", "The crystal's relaxation moved far from the starting structure.", "A rougher run with a net moment of 2 μB held in the primitive cell lay 10.5 meV per atom lower, so a state with moments probably lies lower."]}, "run_times": {"this_property": ["r²SCAN single point with electric field gradients, 2 runs (18 atoms): 37 s (360 k-points) and 43 s (168 k-points) on 16 vCPUs.", "r²SCAN single point (18 atoms, 168 k-points): 24 s on 16 vCPUs (AMD EPYC).", "Together these used 28 vCPU-minutes."]}}